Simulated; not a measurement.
{"formula": "CuSbF7", "space_group": "Imma", "property": "magnetic ordering temperature, exchange couplings and magnons", "method": {"name": "r²SCAN+U (U = 3 eV on Cu) fit to collinear orders' energies, with a classical Monte Carlo", "program": "The DFT code and UppASD 6.0.2", "known_error": "Our tests had too few crystals with such spins to give its error."}, "notes": ["These values belong to the calculated collinear order, which may well not be the real one, and another order would have others.", "The couplings are from the energies of collinear orders, with the relaxed crystal held. 12 runs were made, in cells of up to 36 atoms. The k-meshes have 18 to 32 points.", "The Curie–Weiss temperature is much rougher than an ordering temperature, and can have the wrong sign where couplings compete.", "With the same couplings, quantum spins S would have mean-field and Curie–Weiss temperatures (S + 1)/S times as large as these classical ones.", "With a U the couplings and magnons may still be too strong. Classical spins order too low, which can hide that in the temperature.", "The values leave out spin–orbit coupling.", "The remaining notes are on the crystal's structure and ground state.", "In our tests on five chlorides and bromides, the gap in r²SCAN with a U was up to 1.5 eV too narrow. We have tested no fluoride, whose gap may be several eV too narrow.", "r²SCAN+U can choose the wrong magnetic order, or give one to a crystal that really has none."], "values": {"neel_temperature_K": null}, "structure": {"cell": {"a": 7.037, "b": 11.252, "c": 7.114}, "sites": [["Cu", "4c", 0.25, 0.25, 0.25], ["Sb", "4a", 0, 0, 0], ["F", "4e", 0, 0.25, 0.3304], ["F", "8h", 0, 0.0378, 0.7452], ["F", "16j", 0.191, 0.1181, 0.0447]], "relaxed_in": "r²SCAN+U (U = 3 eV on Cu)", "starting_structure": "a guess, made by putting other elements into another crystal's structure, and relaxing or resizing it with learned potentials"}, "ground_state": {"method": "r²SCAN+U", "program": "dft", "energy_above_hull_meV_per_atom": 0, "magnetic_order": "antiferromagnetic"}, "notes_on_the_results": {"notes": ["Without a U, this fit gave KCuF₃ five times its measured temperature, so with spins on Cu none of the figures below is given as a value.", "They are fitted to E = −Σ J e·e over pairs of unit vectors, so a positive J favours parallel spins. There are 4 couplings, out to 7.1 Å, which take in those of longer bonds. Of the couplings, 1 is too small to tell from none, and taken as none. The fit misses the energies by 0.01 meV per spin, where those energies span 23 meV per spin. The spins are Cu 1.0 μB, by the orders' net moments.", "The chief couplings in meV, each with the first atom's number of such neighbours and how their spins lie: Cu–Cu −11.7 (2 at 3.52 Å, opposed), −0.02 (4 at 6.66 Å, opposed), +0.09 (2 at 7.04 Å, parallel).", "All of one atom's couplings add up to: Cu +23.6 meV. In such a sum each counts as positive where it favours this order. In the model, parallel spins lie 23 meV per spin above this order, with the structure held.", "In the model this order is stable against every small turn, so no spiral, canting or other order lies lower.", "In a classical Monte Carlo (UppASD) it orders at 7.5 K, against 91 K in mean field. Its couplings of over a twentieth of the strongest join the spins only into chains. The Monte Carlo's figure then rests on what little holds the order together, and on the shape of the sample that was simulated, so it isn't given as a value. Whether and where the real crystal orders would also depend on quantum fluctuations and on the anisotropy, which is left out. The Curie–Weiss temperature is −90 K.", "Magnons, by UppASD's linear spin-wave theory without anisotropy: their band is 48 meV wide, and long waves travel at 25 km/s in the fastest direction and 1.4 in the slowest."]}, "run_times": {"this_property": ["r²SCAN+U single point, 5 runs (spin-polarised): from 17 s (18 atoms, 32 k-points) to 62 s (36 atoms, 18 k-points) on 4 vCPUs (AMD EPYC), summing to 2.9 min.", "r²SCAN+U single point, 7 runs (36 atoms, spin-polarised): from 13 s to 22 s (both of those: 25 k-points) on 16 vCPUs (AMD EPYC), summing to 2.1 min.", "UppASD, classical Heisenberg Monte Carlo temperature scan with the model's ground state and spin waves (2 spins and 8 couplings per cell, supercells of some thousands of spins): 25 s on 16 vCPUs (AMD EPYC).", "Together these used 51 vCPU-minutes."]}}